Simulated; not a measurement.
{"formula": "LaAg2In3", "space_group": "C2/m", "property": "optical response and colour of a metal", "method": {"name": "r²SCAN", "program": "dft", "known_error": "In our tests on 21 metals, its reflectance near 633 nm missed the measured one by 4 percentage points in the median, but by 19 to 28 in copper, TiN and AuAl₂, and in an earlier test by 38 in VN."}, "notes": ["The spectrum is that of independent particles, without local fields or spin–orbit coupling. The free electrons' damping isn't calculated, but taken as 0.1 eV. The transitions between bands are smeared by 0.1 eV, and their lifetimes, which would smooth peaks and dips, are left out.", "A reflectance is a flat surface's at normal incidence, and the colour is that of its mirror reflection in daylight. They and ε are means over polarisations. The film is free-standing and has that mean ε, and the sunlight is AM1.5G. The sphere is far smaller than the wavelength, and a value for a range is a mean over photon energy.", "r²SCAN puts the filled d bands of Ag too high, so any transitions from them begin too low, in a true metal by some tenths of an eV. r²SCAN misplaces the f levels of La, so the transitions from or to them are unreliable.", "The lowest plasmon is taken as the first energy at which ε₁ rises through zero with an ε₂ under 2, or under 5 if that zero is sharp. The strongest peak of energy loss can lie far higher. Over 8 eV ε₁ often grazes zero, so the plasmon can be many eV wide, and another zero could have counted. Its energy hasn't been tested against measurement."], "structure": {"cell": {"a": 17.489, "b": 4.73, "c": 7.537, "beta": 110.71}, "sites": [["La", "4i", 0.1212, 0, 0.1735], ["Ag", "4i", 0.2262, 0, 0.7023], ["Ag", "4i", 0.4912, 0, 0.1771], ["In", "4i", 0.0606, 0, 0.6828], ["In", "4i", 0.3167, 0, 0.094], ["In", "4i", 0.3431, 0, 0.5056]], "relaxed_in": "r²SCAN", "starting_structure": "a calculated one from the Alexandria database"}, "values": {"unscreened_plasma_energy_of_free_electrons_eV": 3.59, "least_unscreened_plasma_energy_over_polarisations_eV": 2.61, "polarisation_of_plasmon_and_onset": "in the direction in which the crystal conducts best", "lowest_plasmon_eV": 11.14, "interband_onset_eV": null, "reflectance_percent": {"450 nm": 58, "550 nm": 62, "633 nm": 65, "650 nm": 65}, "permittivity_at_633_nm": {"ε1": -9.5, "ε2": 24}, "interband_ε2": {"0.5 eV": 74, "0.75 eV": 56, "1 eV": 51, "1.25 eV": 38, "1.5 eV": 32, "2 eV": 23, "3 eV": 14, "5 eV": 4.3}, "plasmonic_quality_−ε1/ε2_at_633_nm": 0.4, "colour_CIELAB": {"L*": 83, "a*": 2, "b*": 3, "C*": 4}, "sunlight_absorbed_by_an_opaque_piece_percent": 35, "daylight_through_a_10_nm_film_percent": 22, "width_of_hyperbolic_range_eV": 0.0, "absorption_of_a_small_sphere_in_water_um2_per_um3": {"400 to 700 nm": 15, "700 to 1350 nm": 3.9}, "mean_interband_ε2_from_800_to_2500_nm": 48}, "ground_state": {"method": "r²SCAN", "program": "dft", "energy_above_hull_meV_per_atom": 57, "magnetic_order": "none"}, "notes_on_the_results": {"notes": ["The free electrons' plasma energy is 3.59 eV (4.5 along b, 3.3 at 25° from c and 2.6 at 46° from a). The plasmon is given for light polarised in the direction in which the crystal conducts best. With the transitions between bands, the lowest plasmon lies at 11.14 eV, where that polarisation's ε₁ rises through zero and ε₂, with the free electrons' part, is 0.63.", "For light polarised in the direction in which the crystal conducts best, the ε₂ of the transitions between bands is already over 1 at 0.3 eV, the lowest energy that is looked at, so no onset is given. A clear window, in which it stays under 1 just above the plasmon, is looked for only where the plasmon lies under 5 eV.", "At 633 nm, depending on the polarisation, the reflectance runs from 62 to 68%, a contrast of 5 points by the unrounded values.", "The absorption of a small sphere of it in water has no strong, clear peak between 0.5 and 5 eV, but rises to 122 μm² per μm³ by 5 eV. The sphere's plasmon needs ε₁ near −3.5 and a small ε₂.", "From 0.3 eV, the lowest energy that is looked at, to 1.46 eV, ε₁ is negative for one polarisation and positive for another. But to count as hyperbolic it has to be larger in size than ε₂ in both, and no such range is 0.05 eV wide. Within that stretch it comes nearest at 0.92 eV, where ε is −11 + 52i along b and 11 + 54i at 40° from c."]}, "run_times": {"this_property": ["r²SCAN single point with independent-particle optics (12 atoms, 243 k-points, 196 bands, k·p interpolation between the k-points): 99 s on 16 vCPUs (Intel Xeon)."]}}